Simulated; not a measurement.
{"title": "Be in place of Al, by its depth in AlN(10-10)", "sort": "surface segregation", "process": "epitaxy on AlN from the vapour, or its doping, pretreatment or contamination", "equation": "Be (deep) + Al (shallow) → Be (shallow) + Al (deep)", "surface": "AlN(10-10): the unreconstructed m-plane. It is clean.", "series": [{"series": "surface segregation, as the dopant changes (its sublattice: cation sites; crystal: AlN; face: (10-10); cover: none)", "what_changes": "the dopant", "here": "Be"}, {"series": "surface segregation, as the crystal changes (dopant: Be; its sublattice: cation sites; face: (10-10); cover: none)", "what_changes": "the crystal", "here": "AlN"}, {"series": "surface segregation, as the face changes (dopant: Be; its sublattice: cation sites; crystal: AlN; cover: none)", "what_changes": "the face", "here": "(10-10)"}], "method": {"slab": "The slab has 10 atomic layers, and was built at the bulk's r²SCAN+rVV10 lattice constants. Its lowest two layers are held, as is the underside's ending of H. The top's reconstruction and cover were chosen, and weren't tested against others. The dopant was relaxed from the lattice's sites. No other form, such as an interstitial, was searched for. For this record DFT relaxed all but the 48 held atoms of the slab's 176 (Al₇₉BeN₈₀H₁₆), in a periodic cell of 12.42 by 9.95 Å at 90° (1.23 nm²) that is 25 Å high.", "dft": "Plane-wave PAW DFT in our DFT code, with a cutoff of 510 eV (around which the plane waves fade out), a 2×2 mesh of k-points shifted from Γ by 0.5 and 0.5 of a step, Gaussian smearing of 0.02 eV and a dipole correction. Structures were converged on r²SCAN+rVV10's own forces, to 0.03 eV/Å unless a doubt says otherwise, by our optimiser, in which a learned potential only chooses the next point. Each energy is then a single point with a search for lower electronic states, magnetic ones included. The values in HSE06-D3(BJ), rev-vdW-DF2 and RPBE are such single points on r²SCAN+rVV10's structures, and not those methods' own minima or saddles. RPBE has no dispersion term, so can put a state that dispersion binds, as it does a large adsorbed molecule, far too high.", "search": "Each slab was relaxed by DFT from the built lattice, with no search for rebuilt forms, so a lower form may exist.", "warnings": "The optimiser's points go through the program's interface for dynamics, which can warn of a trajectory's energy whenever the search jumps to an unrelated structure. A real change of electronic state at a given structure shows against its single point, and is then listed as a doubt."}, "known_errors": ["This sort of step missed our check against measurements. Against 6 measured segregation enthalpies on Si(001) and Ge(001), r²SCAN+rVV10 was off by 0.29 eV on average (53% of their mean size), and too low in 4. On the same structures the error was 0.30 eV (53%) in HSE06-D3(BJ), 0.26 eV (47%) in rev-vdW-DF2, 0.28 eV (51%) in RPBE. Of 9 differences over 0.3 eV between those cases, r²SCAN+rVV10 had the right sign in 8, and was off by 0.39 eV (72%) on average. The references are all one laboratory's, from growth that may not have reached equilibrium, and no compound was checked.", "On our structures, mostly of non-metals, VASP's single points repeated 133 of r²SCAN+rVV10's barriers to 0.008 eV on average (1% of their mean size), and 159 reaction energies to 0.012 eV (1%). A finer k-mesh moved such values by under 0.01 eV on average (under 1%), and by 0.17 eV at most.", "Segregation energies can depend more on the k-mesh than that average, where the dopant gives a carrier. A dopant can also give its carrier to the surface's own states, and its energy then needn't have levelled off by the deep reference's layer.", "Energies are electronic ones, extrapolated to no smearing, with no zero-point, thermal or entropy terms and no spin–orbit coupling. They hold for this slab and coverage, and the slab's size wasn't varied for this case."], "doubts": ["Some of these results are doubtful; see the notes after them."], "values": [{"quantity": "segregation energy to the top atomic layer", "definition": "The neutral slab's energy with the Be atom there, less that with it in the sixth atomic layer, so it's negative where the shallower site is favoured. There is one Be atom to 123 Å² of the face, so neither state is the dilute bulk's. A state whose carrier was spread out was also relaxed from the structure and moments of one in which it's trapped.", "eV": {"r²SCAN+rVV10": -2.17, "HSE06-D3(BJ)": -2.66, "rev-vdW-DF2": -1.76, "RPBE": -1.85}, "agreement": "The slab's 3 methods with dispersion agree on the sign, and span 0.90 eV, or 41% of r²SCAN+rVV10's value. RPBE, without dispersion, has the same sign as r²SCAN+rVV10."}, {"quantity": "segregation energy to the second atomic layer", "definition": "As for the value before, at this site.", "eV": {"r²SCAN+rVV10": -0.51, "HSE06-D3(BJ)": -0.82, "rev-vdW-DF2": -0.35, "RPBE": -0.4}, "agreement": "The slab's 3 methods with dispersion agree on the sign, and span 0.47 eV, or 92% of r²SCAN+rVV10's value. RPBE, without dispersion, has the same sign as r²SCAN+rVV10."}, {"quantity": "segregation energy to the third atomic layer", "definition": "As for the value before, at this site.", "eV": {"r²SCAN+rVV10": -0.6, "HSE06-D3(BJ)": -1.03, "rev-vdW-DF2": -0.36, "RPBE": -0.4}, "agreement": "The slab's 3 methods with dispersion agree on the sign, and span 0.67 eV, or 112% of r²SCAN+rVV10's value. RPBE, without dispersion, has the same sign as r²SCAN+rVV10."}, {"quantity": "segregation energy to the fourth atomic layer", "definition": "As for the value before, at this site.", "eV": {"r²SCAN+rVV10": -0.29, "HSE06-D3(BJ)": -0.62, "rev-vdW-DF2": -0.09, "RPBE": -0.15}, "agreement": "The slab's 3 methods with dispersion agree on the sign, and span 0.53 eV, or 183% of r²SCAN+rVV10's value. RPBE, without dispersion, has the same sign as r²SCAN+rVV10."}], "states": {"about": "All of these are r²SCAN+rVV10's, unless a key names another method. An atom's number is its place in the cell, and a bonded neighbour is any atom within about 1.3 times the sum of the covalent radii, which at a saddle can be a mere contact. Atoms' moments are Hirshfeld's. A slab's gap and edges are those of the whole thin slab at its k-points, surface states and underside included, so they aren't the material's own. Those points omit Γ, so they can overstate even the slab's gap, and serve only to compare states. The dipole is the whole cell's, and is positive where its positive end is on top.", "each": [{"state": "Be in the top atomic layer", "formula": "Al₇₉BeN₈₀H₁₆", "forms_relaxed_by_dft": 1, "bonded_neighbours_Å": {"Be2": "N23 1.67, N22 1.67, N6 1.68"}, "bader_charges_e": {"Be2": 1.73}, "moments_muB": {"cell": 1.0, "N6": 0.73}, "gap_eV": {"r²SCAN+rVV10": 1.05, "HSE06-D3(BJ)": 2.03}, "band_edges_from_the_vacuum_eV": {"r²SCAN+rVV10": {"highest_filled": -5.73, "lowest_empty": -4.68}, "HSE06-D3(BJ)": {"highest_filled": -6.21, "lowest_empty": -4.18}}, "dipole_e_Å": 1.0, "positions_Å": "Be2 4.66 2.53 18.69; N6 4.66 4.20 18.85; N22 3.18 1.88 18.25; N23 6.13 1.88 18.25"}, {"state": "Be in the second atomic layer", "formula": "Al₇₉BeN₈₀H₁₆", "forms_relaxed_by_dft": 1, "bonded_neighbours_Å": {"Be18": "N13 1.64, N14 1.64, N22 1.74"}, "bader_charges_e": {"Be18": 1.73}, "moments_muB": {"cell": 1.0, "N46": 0.54, "N14": 0.13, "N13": 0.12}, "gap_eV": {"r²SCAN+rVV10": 0.68, "HSE06-D3(BJ)": 1.36}, "band_edges_from_the_vacuum_eV": {"r²SCAN+rVV10": {"highest_filled": -5.51, "lowest_empty": -4.82}, "HSE06-D3(BJ)": {"highest_filled": -5.84, "lowest_empty": -4.48}}, "dipole_e_Å": 0.97, "positions_Å": "N13 1.64 -0.54 19.01; N14 4.57 -0.54 19.00; Be18 3.10 0.13 18.71; N22 3.10 1.82 18.29"}, {"state": "Be in the third atomic layer", "formula": "Al₇₉BeN₈₀H₁₆", "forms_relaxed_by_dft": 1, "bonded_neighbours_Å": {"Be34": "N53 1.77, N54 1.79, N38 1.80, N22 1.99"}, "bader_charges_e": {"Be34": 1.73}, "moments_muB": {"cell": 1.0, "N6": 0.66}, "gap_eV": {"r²SCAN+rVV10": 0.39, "HSE06-D3(BJ)": 1.25}, "band_edges_from_the_vacuum_eV": {"r²SCAN+rVV10": {"highest_filled": -5.63, "lowest_empty": -5.24}, "HSE06-D3(BJ)": {"highest_filled": -6.04, "lowest_empty": -4.8}}, "dipole_e_Å": 1.18, "positions_Å": "N22 3.06 1.83 18.20; Be34 3.09 2.51 16.33; N38 3.12 4.31 16.46; N53 1.61 1.91 15.58; N54 4.60 1.91 15.59"}, {"state": "Be in the fourth atomic layer", "formula": "Al₇₉BeN₈₀H₁₆", "forms_relaxed_by_dft": 1, "bonded_neighbours_Å": {"Be50": "N46 1.70, N78 1.73, N54 1.73"}, "bader_charges_e": {"Be50": 1.73}, "moments_muB": {"cell": 1.0, "N47": 0.49, "N15": 0.29}, "gap_eV": {"r²SCAN+rVV10": 0.91, "HSE06-D3(BJ)": 1.79}, "band_edges_from_the_vacuum_eV": {"r²SCAN+rVV10": {"highest_filled": -5.71, "lowest_empty": -4.8}, "HSE06-D3(BJ)": {"highest_filled": -6.19, "lowest_empty": -4.4}}, "dipole_e_Å": 1.1, "positions_Å": "N46 3.16 -0.57 16.40; Be50 4.38 0.10 15.42; N54 4.64 1.80 15.55; N78 4.65 -0.58 13.85"}, {"state": "Be in the sixth atomic layer", "formula": "Al₇₉BeN₈₀H₁₆", "forms_relaxed_by_dft": 2, "bonded_neighbours_Å": {"Be82": "N86 1.79, N77 1.81, N78 1.81, N110 1.92"}, "bader_charges_e": {"Be82": 1.73}, "moments_muB": {"cell": 1.0, "N110": 0.12}, "gap_eV": {"r²SCAN+rVV10": 0.04, "HSE06-D3(BJ)": 0.15}, "band_edges_from_the_vacuum_eV": {"HSE06-D3(BJ)": {"highest_filled": -6.19, "lowest_empty": -6.04}}, "dipole_e_Å": 1.03, "positions_Å": "N77 1.61 -0.58 13.73; N78 4.60 -0.58 13.73; Be82 3.10 0.03 12.92; N86 3.10 1.82 12.86; N110 3.10 -0.60 11.11"}]}, "notes_on_the_results": {"doubts": ["In the deep reference the dopant's carrier is spread out, while with the dopant in some shallower sites it's trapped on one other atom. Those values include that trapping, which a hybrid tends to favour.", "In at least one state a carrier lies partly on the slab's held underside, so the energies may differ from a thick crystal's.", "As DFT relaxed the state “Be in the second atomic layer”, Be18–N46 parted.", "As DFT relaxed the state “Be in the fourth atomic layer”, N47–Be50 parted.", "The slab is bonded otherwise in the state “Be in the second atomic layer” than in “Be in the sixth atomic layer” (Be18–N46 parted), so the energy between them includes that rebuilding.", "The slab is bonded otherwise in the state “Be in the fourth atomic layer” than in “Be in the sixth atomic layer” (N47–Be50 parted), so the energy between them includes that rebuilding."]}, "run_times": ["r²SCAN+rVV10 relaxation in our DFT code, with the learned potential PET-MAD choosing the steps, 6 runs (176 atoms): 503 to 3,449 s each on 16 vCPUs (AMD EPYC, Intel Xeon).", "r²SCAN+rVV10 single point in our DFT code, with a search for lower electronic states, 6 runs (176 atoms): 227 to 623 s each on 16 vCPUs (AMD EPYC, AMD EPYC 9755, Intel Xeon).", "rev-vdW-DF2 single point in our DFT code, with a search for lower electronic states, 5 runs (176 atoms): 143 to 436 s each on 16 vCPUs (AMD EPYC, Intel Xeon).", "RPBE single point in our DFT code, with a search for lower electronic states, 5 runs (176 atoms): 123 to 309 s each on 16 vCPUs (AMD EPYC, AMD EPYC 9755, Intel Xeon).", "HSE06-D3(BJ) single point in our DFT code, with a search for lower electronic states, 5 runs (176 atoms): 21 to 43 s each on one H100."]}